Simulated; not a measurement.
{"formula": "LiTaO3", "space_group": "R3c", "property": "infrared spectrum", "method": {"name": "r²SCAN, from the harmonic vibrations at Γ and the Born charges", "program": "dft", "known_error": "In our tests of r²SCAN on 200 measured infrared and Raman lines of 41 crystals, half of the frequencies were within 1.6% and nine in ten within 7%, soft ones worst, but no intensity was compared with a measurement."}, "notes": ["By symmetry, the optical modes are 4A1 + 9E, seen in both Raman and infrared spectra; and 5A2, seen in neither.", "The lines are at their harmonic, transverse frequencies. Stability away from Γ wasn't calculated. Only some are described one by one, mostly the strongest. Intensities are areas, averaged over directions and for a mole of the formula as it's written. A relative one has the largest as 100, and is null where symmetry forbids the line. Brackets give the direction of the field that is absorbed. Only the main shares of the kinetic energy are given. A line with no motion named may still stretch bonds.", "The values leave out spin–orbit coupling.", "The remaining notes are on the crystal's structure and ground state.", "In a wide-gap oxide of Ti, V, Nb, Ta, Mo or W, the gap in r²SCAN is typically 0 to 15% below the measured edge of absorption, by our tests.", "With spin–orbit coupling a gap in r²SCAN is usually too narrow, so it needn't be nearer the real one than the gap without."], "caution": "The crystal's structure or ground state is in some doubt; see the notes after the results.", "values": {"infrared_active_lines": 13, "strongest_line_cm-1": 586, "its_intensity_km_per_mol": 1842, "total_intensity_km_per_mol": 7180, "highest_polar_longitudinal_frequency_cm-1": 851, "lines": [{"frequency_cm-1": 145, "symmetry": "E (⊥ c)", "relative_intensity": 52, "raman_active": true, "kinetic_energy": "Ta 55%, O 45%"}, {"frequency_cm-1": 215, "symmetry": "A1 (∥ c)", "relative_intensity": 67, "raman_active": true, "kinetic_energy": "O 80%, Ta 16%"}, {"frequency_cm-1": 256, "symmetry": "E (⊥ c)", "relative_intensity": 36, "raman_active": true, "kinetic_energy": "O 92%"}, {"frequency_cm-1": 315, "symmetry": "E (⊥ c)", "relative_intensity": 32, "raman_active": true, "kinetic_energy": "O 52%, Ta 27%, Li 21%"}, {"frequency_cm-1": 368, "symmetry": "E (⊥ c)", "relative_intensity": 35, "raman_active": true, "kinetic_energy": "Li 73%, O 24%", "motion": "stretches Li–O"}, {"frequency_cm-1": 383, "symmetry": "E (⊥ c)", "relative_intensity": 3, "raman_active": true, "kinetic_energy": "Li 87%", "motion": "stretches Li–O"}, {"frequency_cm-1": 462, "symmetry": "E (⊥ c)", "relative_intensity": 3, "raman_active": true, "kinetic_energy": "O 98%"}, {"frequency_cm-1": 586, "symmetry": "E (⊥ c)", "relative_intensity": 100, "raman_active": true, "kinetic_energy": "O 98%", "motion": "stretches Ta–O"}, {"frequency_cm-1": 597, "symmetry": "A1 (∥ c)", "relative_intensity": 60, "raman_active": true, "kinetic_energy": "O 98%", "motion": "stretches Ta–O"}, {"frequency_cm-1": 917, "symmetry": "A2", "relative_intensity": null, "raman_active": false, "kinetic_energy": "O 100%", "motion": "stretches Ta–O"}], "all_absorbing_lines_cm-1": [145, 204, 215, 256, 266, 315, 368, 368, 383, 462, 586, 597, 668], "their_relative_intensities": [52, 1, 67, 36, 0, 32, 1, 35, 3, 3, 100, 60, 1]}, "structure": {"cell": {"a": 5.137, "c": 13.801}, "sites": [["Li", "6a", 0, 0, 0], ["Ta", "6a", 0, 0, 0.2169], ["O", "18b", 0.0472, 0.3437, 0.2857]], "relaxed_in": "r²SCAN", "starting_structure": "a measured one from the Crystallography Open Database"}, "ground_state": {"method": "r²SCAN", "program": "dft", "energy_above_hull_meV_per_atom": 0, "magnetic_order": "none"}, "notes_on_the_results": {"notes": ["The measured lines, matched by symmetry and order, are as quoted by Satapathy et al. (arXiv:0805.3884).", "The Born charges, as means over directions and each element's atoms, are 1.12 for Li, 7.15 for Ta and −2.76 for O.", "The remaining notes are on the crystal's structure and ground state.", "Learned potentials relaxed some other structures of this formula and put them higher, and DFT didn't calculate them, so one may still be lower."]}, "run_times": {"this_property": ["r²SCAN DFPT Γ-point phonons, permittivity and Born charges with their ground state (10 atoms, 108 k-points, 144-point k-mesh for the field's response in a reduced basis): 72 s on 16 vCPUs (AMD EPYC)."]}}